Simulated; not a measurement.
{"material": "amorphous Hf₄₅Ta₂₆Zr₁₆La₁₃ oxide", "family": "amorphous high-κ oxides", "design": {"base": "Hf", "second": "Ta", "second_percent": 26, "third": "Zr", "third_percent": 16, "fourth": "La", "fourth_percent": 13, "nitrogen": 0}, "nominal_atomic_percent": {"Hf": 14.68, "La": 4.24, "O": 67.37, "Ta": 8.48, "Zr": 5.22}, "method": "One cell of this glass, which learned potentials quenched from the melt and DFT then relaxed. One cell's values scatter about the glass's. Springs kept the hot anions from pairing. So fast a quench leaves more disorder than a real glass has, and the composition may really crystallise or unmix. VASP then calculated the cells in r²SCAN+rVV10 at one k-point, without spin. A cell counts as relaxed if no force is over 0.15 eV/Å. A learned potential proposes how the ions follow a strain or a field, and directions in which it slides are pinned. That can leave one cell's modulus a fifth too high. The moduli are Voigt's averages, an upper bound. Neighbours are counted within 1.32 times the cation's usual distance to its three nearest anions, and their means are over the cations. The mean bond length averages each kind of bond's median. The formation energy is from the elements' crystals and molecules, whose runs had their own cutoff and k-meshes, with no correction. The electrons' responses are plain r²SCAN's. The spectrum is of independent electrons on a finer mesh, with the empty bands raised by HSE06's shift. Tauc's line is fitted where α is 30,000 to 200,000 per cm, and no gap is given where it ends well below the cells' lowest transitions. The index is at 633 nm, from ε∞ in a finite field, with that spectrum's dispersion.", "check_against_measurements": {"summary": "Against measurements on dense films and bulk glasses of oxides and oxynitrides, this method's mean error, and its root-mean-square error in a change, were: density 1% low and 5% (45 cases); Young's modulus 18% low and 21% (29 cases); index 1% high and 3% (34 cases); dielectric constant κ 3% low and 37% (76 cases); Tauc gap 13% low and 23% (31 cases, and 1 with no value). Over amorphous materials of all sorts, they were 1% high and 2% for 50 bond lengths, and 1% high and 13% for 53 coordination numbers. No formation energy or thermal conductivity was compared.", "properties": {"density": {"bar": "met", "least_change_taken_as_resolved": "12%"}, "Young's modulus": {"bar": "missed, with an error in a change of 21% (23% among films), against a bar of 11% and 64% for predicting no change", "least_change_taken_as_resolved": "26%"}, "refractive index": {"bar": "missed, with an error in a change of 4.1% among films, against a bar of 3.5% and 19% for predicting no change", "least_change_taken_as_resolved": "7%"}, "dielectric constant κ": {"bar": "missed, with an error in a change of 37% (45% among films), against a bar of 15% and 90% for predicting no change", "least_change_taken_as_resolved": "57%"}, "Tauc gap": {"bar": "missed, with an error in a change of 23%, against a bar of 9% and 39% for predicting no change", "least_change_taken_as_resolved": "26%"}, "mean bond length": {"bar": "missed, with an error in a change of 2.7% among films, against a bar of 2% and 22% for predicting no change", "least_change_taken_as_resolved": "4%"}, "mean coordination number": {"bar": "missed, with an error in a change of 13% (15% among films), against a bar of 10% and 69% for predicting no change", "least_change_taken_as_resolved": "17%"}}}, "atoms_in_the_cell": {"Hf": 15, "La": 3, "O": 67, "Ta": 9, "Zr": 5}, "density_g_per_cm3": 7.986, "youngs_modulus_gpa": 109.95, "mean_coordination": 6.125, "mean_bond_length_angstrom": 2.111, "formation_energy_ev_per_atom": -3.5, "bulk_modulus_gpa": 75.427, "shear_modulus_gpa": 43.733, "failures": [], "structure_from_the_learned_potential": {"cubic_cell_side_angstrom": 10.969, "positions_angstrom": {"Hf": [[8.316, 5.154, 10.385], [9.931, 1.907, 7.088], [3.858, 4.702, 1.549], [10.414, 8.259, 3.51], [9.564, 0.085, 2.245], [3.924, 5.547, 7.663], [4.552, 5.479, 4.523], [2.204, 1.764, 8.937], [7.475, 6.981, 2.215], [0.917, 2.492, 0.965], [8.358, 9.73, 5.199], [0.565, 4.742, 8.657], [10.415, 7.584, 0.189], [0.981, 5.545, 2.905], [8.497, 7.034, 7.342]], "La": [[6.772, 8.903, 10.134], [1.694, 9.932, 0.351], [4.719, 1.576, 0.623]], "O": [[7.549, 6.349, 9.024], [9.226, 10.91, 6.559], [8.454, 7.998, 3.595], [5.199, 9.054, 4.053], [6.423, 10.659, 5.512], [2.28, 2.383, 4.354], [1.003, 7.288, 4.293], [3.932, 6.887, 2.975], [8.398, 7.483, 0.319], [3.501, 0.896, 7.082], [1.552, 10.736, 5.293], [5.597, 9.825, 8.007], [3.284, 8.958, 6.417], [6.523, 0.652, 9.939], [10.457, 6.432, 7.755], [2.608, 5.29, 9.328], [7.79, 10.536, 3.348], [9.813, 8.099, 5.81], [10.262, 5.615, 10.308], [10.024, 1.478, 0.618], [10.558, 9.403, 10.127], [8.528, 4.414, 3.583], [6.842, 2.057, 7.446], [9.278, 0.833, 8.93], [10.632, 9.216, 1.688], [2.111, 1.124, 10.887], [10.467, 6.714, 2.08], [8.514, 8.81, 8.502], [2.842, 3.036, 1.326], [6.415, 1.823, 2.861], [5.558, 3.598, 0.943], [2.108, 5.742, 1.263], [4.108, 7.313, 8.803], [0.171, 2.428, 5.606], [2.576, 10.463, 9.021], [1.832, 5.736, 6.922], [0.971, 3.174, 10.008], [6.269, 5.923, 3.375], [10.119, 10.137, 4.042], [4.611, 6.01, 0.23], [3.641, 8.548, 0.47], [4.132, 0.669, 4.072], [3.704, 4.232, 6.057], [0.966, 0.815, 2.35], [4.186, 1.989, 9.315], [1.728, 3.288, 7.523], [0.665, 0.704, 7.825], [6.069, 8.133, 1.465], [1.366, 7.595, 10.449], [0.165, 3.744, 2.448], [4.752, 6.743, 6.146], [8.643, 2.811, 5.747], [2.545, 5.047, 4.086], [0.206, 4.747, 4.838], [4.645, 3.965, 3.196], [7.663, 5.165, 1.279], [7.249, 8.184, 6.16], [0.827, 8.981, 7.464], [5.657, 4.55, 7.823], [8.105, 5.293, 6.538], [2.752, 9.794, 2.709], [9.423, 1.785, 3.255], [5.233, 10.518, 1.897], [8.042, 3.135, 10.383], [8.185, 10.746, 0.703], [9.987, 3.598, 8.136], [6.15, 3.947, 5.024]], "Ta": [[2.304, 10.352, 7.146], [1.845, 3.751, 5.552], [6.965, 3.826, 6.635], [4.342, 8.608, 2.358], [9.828, 3.299, 4.219], [5.936, 0.149, 3.585], [2.264, 0.506, 3.794], [3.176, 6.873, 10.369], [8.386, 1.293, 10.464]], "Zr": [[6.664, 3.882, 2.747], [0.707, 7.303, 6.351], [10.144, 9.934, 8.276], [5.33, 8.843, 6.188], [5.416, 0.884, 8.093]]}}, "structure_relaxed_by_dft": {"cubic_cell_side_angstrom": 10.913, "positions_angstrom": {"Hf": [[8.263, 5.137, 10.326], [9.819, 1.895, 7.027], [3.86, 4.724, 1.601], [10.374, 8.264, 3.526], [9.497, 0.124, 2.235], [3.91, 5.465, 7.64], [4.557, 5.415, 4.517], [2.167, 1.765, 8.903], [7.534, 6.871, 2.255], [0.9, 2.505, 0.967], [8.281, 9.681, 5.172], [0.522, 4.733, 8.607], [10.34, 7.574, 0.199], [0.981, 5.567, 2.889], [8.48, 7.006, 7.282]], "La": [[6.682, 8.817, 10.116], [1.688, 9.897, 0.361], [4.68, 1.606, 0.603]], "O": [[7.498, 6.309, 8.938], [9.161, 10.853, 6.531], [8.409, 8.001, 3.627], [5.132, 9.02, 4.06], [6.348, 10.631, 5.509], [2.235, 2.37, 4.318], [1.043, 7.283, 4.257], [3.939, 6.796, 2.929], [8.333, 7.367, 0.301], [3.606, 0.77, 6.933], [1.524, 10.66, 5.273], [5.559, 9.71, 7.983], [3.153, 8.774, 6.385], [6.479, 0.603, 9.877], [10.441, 6.422, 7.704], [2.557, 5.244, 9.28], [7.737, 10.497, 3.338], [9.803, 8.094, 5.787], [10.215, 5.594, 10.244], [9.98, 1.47, 0.591], [10.493, 9.375, 10.099], [8.519, 4.561, 3.619], [6.957, 2.02, 7.472], [9.273, 0.847, 8.883], [10.573, 9.187, 1.688], [2.135, 1.153, 10.868], [10.35, 6.698, 2.107], [8.454, 8.758, 8.477], [2.818, 3.076, 1.34], [6.372, 1.792, 2.805], [5.531, 3.618, 0.956], [2.092, 5.763, 1.24], [4.099, 7.244, 8.754], [0.132, 2.462, 5.56], [2.573, 10.465, 8.981], [1.851, 5.692, 6.848], [0.928, 3.157, 9.956], [6.248, 5.87, 3.365], [10.059, 10.151, 4.033], [4.602, 5.967, 0.21], [3.662, 8.505, 0.447], [4.078, 0.708, 3.984], [3.703, 4.177, 6.022], [0.91, 0.822, 2.335], [4.166, 1.957, 9.194], [1.725, 3.268, 7.48], [0.681, 0.72, 7.746], [6.089, 8.028, 1.535], [1.348, 7.582, 10.426], [0.162, 3.759, 2.442], [4.764, 6.665, 6.145], [8.577, 2.787, 5.662], [2.558, 4.999, 4.018], [0.212, 4.779, 4.808], [4.658, 3.892, 3.21], [7.682, 5.065, 1.299], [7.193, 8.142, 6.125], [0.814, 8.951, 7.492], [5.633, 4.455, 7.824], [8.093, 5.273, 6.473], [2.72, 9.722, 2.691], [9.256, 1.892, 3.134], [5.202, 10.431, 1.861], [7.981, 3.116, 10.326], [8.138, 10.677, 0.705], [9.882, 3.598, 8.08], [6.138, 3.9, 5.033]], "Ta": [[2.298, 10.292, 7.098], [1.824, 3.749, 5.516], [6.976, 3.794, 6.638], [4.347, 8.543, 2.331], [9.775, 3.347, 4.166], [5.881, 0.141, 3.573], [2.218, 0.497, 3.759], [3.14, 6.82, 10.321], [8.33, 1.278, 10.402]], "Zr": [[6.673, 3.826, 2.757], [0.79, 7.31, 6.32], [10.068, 9.896, 8.238], [5.246, 8.742, 6.181], [5.447, 0.845, 8.004]]}}, "run_times": ["melt and quench on the learned potential PET-MAD-S 1.6 (with VASP's single points, to correct its pressure), 6 runs (98 to 101 atoms): 5,444 to 9,568 s each on 4 vCPUs (AMD EPYC, Intel Xeon).", "r²SCAN+rVV10 relaxation in VASP, 6 runs (98 to 101 atoms): 334 to 1,032 s each on 16 vCPUs (AMD EPYC, Intel Xeon).", "r²SCAN response to a field in VASP, 4 runs (98 to 101 atoms): 1,382 to 3,713 s each on 16 vCPUs (AMD EPYC, Intel Xeon).", "r²SCAN+rVV10 force constants in VASP, 4 runs (98 to 101 atoms): 537 to 1,806 s each on 16 vCPUs (AMD EPYC).", "r²SCAN+rVV10 elastic constants in VASP, 6 runs (98 to 101 atoms): 1,475 to 2,537 s each on 16 vCPUs (AMD EPYC, Intel Xeon).", "HSE06 levels in VASP, 4 runs (98 to 101 atoms): 451 to 517 s each on 16 vCPUs (AMD EPYC).", "r²SCAN optical spectrum in VASP, 4 runs (98 to 101 atoms): 1,005 to 1,552 s each on 16 vCPUs (AMD EPYC, Intel Xeon)."]}